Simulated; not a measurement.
{"series": "Loss of a proton from Co(III) with 1 × L, at a net charge of +1", "what_changes": "the ligand L", "about": "These values are gathered from the members' own records, and the series may have further members that aren't given here. A pair of members is compared in the methods that have both. The methods disagree on it if two put it in opposite orders, each by more than any stated margin, and it's otherwise too close to tell if one is within that margin. Signs are counted likewise. A percentage is null where the mean size is within the margin. Agreement between methods doesn't show that they're right.", "quantities": [{"quantity": "pKa, with 12 outer waters", "methods_and_checks": ["Single points in def2-TZVPD and SMD water, with any CCSD(T) in a local approximation (DLPNO) and near its basis limit, on B3LYP-D4's structures and vibrations of the lowest forms that a learned potential proposed, at 25 °C. Any CCSD(T) has ωB97M-V's outer waters. All methods share their arrangements, which scatter by about 6 kJ/mol a solute, so small differences between members may be chance. Against 183 pKa values of complexes and oxoacids that were measured, or follow from measured constants, ωB97M-V's values with 12 outer waters were 1.6 powers of ten off on average (26% of their mean size), with a mean error of −0.3. The other methods' average misses were: PBE0-D3(BJ) 2.2, r²SCAN-D4 2.6, CCSD(T) 2.1 (on 81). Between like-charged cases that differ only in the ion or the ligand, the 1548 changes were off by 55% of their measured mean size, and 90% of the 1221 of a power of ten or more had the right sign. Within one oxidation state, the 563 changes were off by 80% of their measured mean size, and 85% of the 362 of a power of ten or more had the right sign. The check of ωB97M-V, whose marks were 2 powers of ten, 50% and 85%, was missed. "], "members": [{"member": "1-hydroxyethane-1,1-diphosphonate", "note": "[Co(C₂H₆O₇P₂)(H₂O)₄]⁺ ⇌ [Co(C₂H₅O₇P₂)(H₂O)₃] + H₂O + H⁺. For a cluster of [Co(C₂H₅O₇P₂)(H₂O)₃]: Its C₂H₅O₇P₂ has a spin population of 1.1 in ωB97M-V, and so is largely a radical. The centre's oxidation state is only formal. Its record lists a doubt.", "ωB97M-V": 1.7, "PBE0-D3(BJ)": -5.1, "r²SCAN-D4": 2.7}, {"member": "L-tartrate", "note": "[Co(C₄H₄O₆)(H₂O)₄]⁺ ⇌ [Co(C₄H₃O₆)(H₂O)₃] + H₂O + H⁺.", "ωB97M-V": 2.2, "PBE0-D3(BJ)": 0.3, "r²SCAN-D4": 0.7}, {"member": "citrate", "note": "[Co(C₆H₆O₇)(H₂O)₃]⁺ ⇌ [Co(C₆H₅O₇)(H₂O)₃] + H⁺. Its record lists a doubt.", "ωB97M-V": 0.1, "PBE0-D3(BJ)": -1.2, "r²SCAN-D4": -1.9}, {"member": "malonate", "note": "[Co(C₃H₂O₄)(H₂O)₄]⁺ ⇌ [Co(C₃H₂O₄)(OH)(H₂O)₃] + H⁺. Its record lists a doubt.", "ωB97M-V": 5.5, "PBE0-D3(BJ)": 5.2, "r²SCAN-D4": 4.4, "CCSD(T)": 5.9}, {"member": "oxalate", "note": "[Co(C₂O₄)(H₂O)₄]⁺ ⇌ [Co(C₂O₄)(OH)(H₂O)₃] + H⁺. Its record lists a doubt.", "ωB97M-V": 5.3, "PBE0-D3(BJ)": 4.4, "r²SCAN-D4": 4.1, "CCSD(T)": 7.0}, {"member": "sulfate", "note": "[Co(SO₄)(H₂O)₅]⁺ ⇌ [Co(SO₄)(OH)(H₂O)₄] + H⁺.", "ωB97M-V": 5.4, "PBE0-D3(BJ)": 4.1, "r²SCAN-D4": 3.0, "CCSD(T)": 5.3}], "agreement": {"margin": 0.5, "all methods": {"on_each_member's_sign": {"agree": 3, "disagree": 1, "too_close_to_tell": 2}, "on_each_pair's_order": {"agree": 9, "disagree": 3, "too_close_to_tell": 3}}, "PBE0-D3(BJ) against ωB97M-V": {"on_each_member's_sign": {"agree": 3, "disagree": 1, "too_close_to_tell": 2}, "on_each_pair's_order": {"agree": 10, "disagree": 1, "too_close_to_tell": 4}, "mean_difference": -2.08, "mean_absolute_difference_as_percent_of_the_mean_size": 61.9, "mean_absolute_difference_in_changes_between_members_as_percent_of_their_mean_size": 86.2}, "r²SCAN-D4 against ωB97M-V": {"on_each_member's_sign": {"agree": 5, "disagree": 0, "too_close_to_tell": 1}, "on_each_pair's_order": {"agree": 10, "disagree": 0, "too_close_to_tell": 5}, "mean_difference": -1.2, "mean_absolute_difference_as_percent_of_the_mean_size": 45.5, "mean_absolute_difference_in_changes_between_members_as_percent_of_their_mean_size": 48.5}, "CCSD(T) against ωB97M-V": {"on_each_member's_sign": {"agree": 3, "disagree": 0}, "on_each_pair's_order": {"agree": 0, "disagree": 0, "too_close_to_tell": 3}, "mean_difference": 0.667, "mean_absolute_difference_as_percent_of_the_mean_size": 13.6, "mean_absolute_difference_in_changes_between_members_as_percent_of_their_mean_size": null}}}, {"quantity": "pKa, with no outer waters", "methods_and_checks": ["Single points in def2-TZVPD and SMD water, with any CCSD(T) in a local approximation (DLPNO) and near its basis limit, on B3LYP-D4's structures and vibrations of the lowest forms that a learned potential proposed, at 25 °C. Each species' form was chosen by ωB97M-V, allowing for outer waters, and so needn't be its lowest without them, or in another method. Against 184 pKa values of complexes and oxoacids that were measured, or follow from measured constants, ωB97M-V's values with no outer waters were 3.7 powers of ten off on average (61% of their mean size), with a mean error of −1.6. The other methods' average misses were: PBE0-D3(BJ) 3.7, r²SCAN-D4 3.6, LC-ωPBE-D3(BJ) 3.8, CCSD(T) 4.3 (on 98). Between like-charged cases that differ only in the ion or the ligand, the 1583 changes were off by 91% of their measured mean size, and 87% of the 1256 of a power of ten or more had the right sign. Within one oxidation state, the 564 changes were off by 118% of their measured mean size, and 85% of the 363 of a power of ten or more had the right sign. The check of ωB97M-V, whose marks were 2 powers of ten, 50% and 85%, was missed. "], "members": [{"member": "1-hydroxyethane-1,1-diphosphonate", "note": "[Co(C₂H₆O₇P₂)(H₂O)₄]⁺ ⇌ [Co(C₂H₅O₇P₂)(H₂O)₃] + H₂O + H⁺. For [Co(C₂H₅O₇P₂)(H₂O)₃]: Its C₂H₅O₇P₂ has a spin population of 1.1 in ωB97M-V, and so is largely a radical. The centre's oxidation state is only formal. Its record lists a doubt.", "ωB97M-V": -4.9, "PBE0-D3(BJ)": -7.4, "r²SCAN-D4": 0.8, "LC-ωPBE-D3(BJ)": -2.2}, {"member": "L-tartrate", "note": "[Co(C₄H₄O₆)(H₂O)₄]⁺ ⇌ [Co(C₄H₃O₆)(H₂O)₃] + H₂O + H⁺.", "ωB97M-V": -4.0, "PBE0-D3(BJ)": -1.6, "r²SCAN-D4": -2.8, "LC-ωPBE-D3(BJ)": -2.1}, {"member": "citrate", "note": "[Co(C₆H₆O₇)(H₂O)₃]⁺ ⇌ [Co(C₆H₅O₇)(H₂O)₃] + H⁺. Its record lists a doubt.", "ωB97M-V": -5.6, "PBE0-D3(BJ)": -3.3, "r²SCAN-D4": -4.5, "LC-ωPBE-D3(BJ)": -3.4}, {"member": "malonate", "note": "[Co(C₃H₂O₄)(H₂O)₄]⁺ ⇌ [Co(C₃H₂O₄)(OH)(H₂O)₃] + H⁺. Its record lists a doubt.", "ωB97M-V": 0.8, "PBE0-D3(BJ)": 3.6, "r²SCAN-D4": 2.3, "LC-ωPBE-D3(BJ)": 3.5, "CCSD(T)": 2.8}, {"member": "oxalate", "note": "[Co(C₂O₄)(H₂O)₄]⁺ ⇌ [Co(C₂O₄)(OH)(H₂O)₃] + H⁺. Its record lists a doubt.", "ωB97M-V": -1.8, "PBE0-D3(BJ)": 0.8, "r²SCAN-D4": -0.5, "LC-ωPBE-D3(BJ)": 0.8, "CCSD(T)": 1.6}, {"member": "sulfate", "note": "[Co(SO₄)(H₂O)₅]⁺ ⇌ [Co(SO₄)(OH)(H₂O)₄] + H⁺.", "ωB97M-V": -2.7, "PBE0-D3(BJ)": 0.0, "r²SCAN-D4": -1.3, "LC-ωPBE-D3(BJ)": -0.2, "CCSD(T)": -1.1}], "agreement": {"margin": 0.5, "all methods": {"on_each_member's_sign": {"agree": 3, "disagree": 2, "too_close_to_tell": 1}, "on_each_pair's_order": {"agree": 11, "disagree": 4}}, "PBE0-D3(BJ) against ωB97M-V": {"on_each_member's_sign": {"agree": 4, "disagree": 1, "too_close_to_tell": 1}, "on_each_pair's_order": {"agree": 14, "disagree": 1}, "mean_difference": 1.72, "mean_absolute_difference_as_percent_of_the_mean_size": 77.3, "mean_absolute_difference_in_changes_between_members_as_percent_of_their_mean_size": 65.5}, "r²SCAN-D4 against ωB97M-V": {"on_each_member's_sign": {"agree": 4, "disagree": 1, "too_close_to_tell": 1}, "on_each_pair's_order": {"agree": 12, "disagree": 3}, "mean_difference": 2.03, "mean_absolute_difference_as_percent_of_the_mean_size": 61.6, "mean_absolute_difference_in_changes_between_members_as_percent_of_their_mean_size": 56.3}, "LC-ωPBE-D3(BJ) against ωB97M-V": {"on_each_member's_sign": {"agree": 4, "disagree": 1, "too_close_to_tell": 1}, "on_each_pair's_order": {"agree": 14, "disagree": 0, "too_close_to_tell": 1}, "mean_difference": 2.43, "mean_absolute_difference_as_percent_of_the_mean_size": 73.7, "mean_absolute_difference_in_changes_between_members_as_percent_of_their_mean_size": 13.1}, "CCSD(T) against ωB97M-V": {"on_each_member's_sign": {"agree": 2, "disagree": 1}, "on_each_pair's_order": {"agree": 3, "disagree": 0}, "mean_difference": 2.33, "mean_absolute_difference_as_percent_of_the_mean_size": 132.1, "mean_absolute_difference_in_changes_between_members_as_percent_of_their_mean_size": 51.4}}}]}